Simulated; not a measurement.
{"material": "amorphous As₁₉Se₃₇S₃₁Te₁₃", "nominal_atomic_percent": {"As": 19.0, "S": 31.0, "Se": 37.0, "Te": 13.0}, "how_its_cells_were_made": "A learned potential (a NEP) cooled 6 melts of about 100 atoms (starting temperature 1200 K) at 0.7 K/ps, under 0.3 GPa, and another, PET-MAD, annealed them. VASP, in r²SCAN+rVV10 without spin, then relaxed each glass's atoms and volume at 0 K. The melts were cooled under a load, which was chosen to bring six trial glasses near their measured densities. So fast a quench leaves more disorder than a real glass has, and the composition may really crystallise or unmix.", "cells": 6, "density": {"method": "The volume that VASP's r²SCAN+rVV10 gave after the learned potential's quench.", "known_error": "It was about 4% under the measured density in 32 chalcogenide glasses and films.", "g_per_cm3": 3.97}, "thermal_conductivity": {"method": "Calculated by the harmonic theory of Allen and Feldman, in r²SCAN+rVV10 without spin, by our plane-wave PAW DFT code. That relaxed each cell's atoms again at its volume, to 0.003 eV/Å, and found its force constants by perturbation theory, at 300 eV and Γ. They were interpolated to 4×4×4 wavevectors, with the long-ranged forces of the Born charges. Those forces are left out in cells 2, 3, 4 and 5, and the levels there are smeared by 0.05 eV. A mode's diffusivity sums its couplings to the others by the heat flux, and we gave that sum's delta function a Gaussian's standard deviation of 0.4 to 0.42 meV, which is four spacings of the lower half of the modes. The modes have Bose–Einstein statistics, and the structure is frozen at every temperature. Anharmonicity, the long free paths of sound waves, any electrons' heat and a film's interfaces are left out.", "known_error": "It usually reads low, and it failed its check on changes. For about 35 chalcogenide glasses and films at room temperature, it gave a median of about 0.75 of the measured value, and 0.6 to 1.15 for eight in ten. Most bulk selenides read about 0.7, as did Ge₂Sb₂Te₅, the best-measured film, while one laboratory's films and two Te-rich glasses mostly read high. It followed the changes among bulk Ge–Ga–Se glasses, but among like tellurides it did worse than assuming none. Other temperatures are unchecked, and many such glasses soften or crystallise below 600 K.", "numerical_tests": "In tests on about ten chalcogenide cells, another k-point moved the value at 300 K by up to 4%, and the recommended 500 eV by about 1% at most. Leaving out the Born charges' forces lowered it by 2 to 6%. VASP's force constants, with our own sum, gave 7% more in one cell. Twice the atoms moved GeSe₂'s by −1 ± 3%.", "cautions": ["Some of these results are doubtful; see the notes after them."], "at_300_k_w_per_m_k": 0.14, "its_standard_error_over_the_cells": 0.003, "by_cell_at_300_k_w_per_m_k": {"1": 0.145, "2": 0.128, "3": 0.149, "4": 0.137, "5": 0.14, "6": 0.141}, "thermal_diffusivity_at_300_k_mm2_per_s": 0.106, "by_temperature_w_per_m_k": {"100 K": 0.13, "150 K": 0.136, "200 K": 0.138, "250 K": 0.139, "300 K": 0.14, "400 K": 0.141, "500 K": 0.141, "600 K": 0.141}, "notes_on_the_results": {"cautions": ["In cells 1 and 5, some interpolated modes away from Γ are imaginary, and are left out.", "Cell 2: Its response to a field was very uneven, or off by over 10% by the program's estimate, so it was run again without the field.", "Cell 5: Its response to a field was very uneven, or off by over 10% by the program's estimate, so it was run again without the field."]}}, "minimum_thermal_conductivity": {"method": "Cahill and Pohl's formula, for comparison, with the speeds of sound from Voigt's averages of VASP's r²SCAN+rVV10 elastic constants. For those a learned potential proposed how the ions follow a strain.", "known_error": "It reads high. For about 35 chalcogenides, the value at 300 K was a median 1.3 times the measured one, and 1.1 to 2.1 for eight in ten. Such cells' Young's moduli average about 14% under the measured ones, so the speeds are probably a little low.", "longitudinal_and_transverse_speeds_km_per_s": [2.24, 1.19], "at_300_k_w_per_m_k": 0.27, "at_high_temperature_w_per_m_k": 0.27}, "thermodynamics": {"method": "Our harmonic sums over the same r²SCAN+rVV10 modes of our DFT code, at constant volume.", "known_error": "They weren't checked against measurements. They leave out anharmonicity, expansion, the glass transition and the configurational entropy.", "heat_capacity_j_per_g_k": {"100 K": 0.237, "150 K": 0.284, "200 K": 0.31, "250 K": 0.324, "300 K": 0.333, "400 K": 0.343, "500 K": 0.347, "600 K": 0.35}, "vibrational_entropy_at_300_k_j_per_k_and_mole_of_atoms": 40.5, "zero_point_energy_mev_per_atom": 29.3}, "vibrations": {"method": "Our sums over the same harmonic r²SCAN+rVV10 modes and Allen–Feldman diffusivities of our DFT code, with the cells pooled. A participation ratio is 1 where all atoms share a mode's energy equally.", "known_error": "They weren't checked against measurements. In four cells of various glasses, VASP's wavenumbers agreed within about 5 cm⁻¹ (root mean square). So small a cell describes the lowest band poorly, and overstates a localised mode's participation ratio.", "columns": ["per cent of the modes", "their mean diffusivity in mm²/s", "per cent of the conductivity at 300 K", "their mean participation ratio at Γ", "per cent of the infrared intensity at Γ, by the Born charges of cells 1 and 6"], "by_wavenumber_per_cm": {"0 to 50": [17.9, 0.291, 52.6, 0.43, 3.4], "50 to 100": [23.5, 0.143, 33.6, 0.41, 8.3], "100 to 150": [15.3, 0.061, 9.2, 0.25, 12.9], "150 to 200": [10.4, 0.019, 1.9, 0.1, 12.6], "200 to 250": [10.9, 0.013, 1.3, 0.08, 15.4], "250 to 300": [6.4, 0.009, 0.5, 0.05, 18.8], "300 to 350": [7.5, 0.01, 0.6, 0.05, 17.3], "350 to 400": [6.4, 0.005, 0.3, 0.04, 7.9], "400 to 450": [0.5, 0.001, 0.0, 0.02, 2.3], "450 to 500": [0.9, 0.0, 0.0, 0.02, 1.0], "500 to 550": [0.2, 0.0, 0.0, 0.02, 0.2]}}, "run_times": ["r²SCAN+rVV10 relaxation, perturbation theory with a field and Allen–Feldman sums in our DFT code, 4 runs (97 to 103 atoms): 876 to 1,001 s each on 16 vCPUs (AMD EPYC).", "r²SCAN+rVV10 relaxation, perturbation theory and Allen–Feldman sums in our DFT code, 4 runs (97 to 103 atoms): 651 to 1,029 s each on 16 vCPUs (AMD EPYC)."]}